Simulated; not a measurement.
{"formula": "Ba3Ta2S8", "space_group": "P2/m", "property": "Seebeck coefficient against doping and temperature", "of": {"carriers": "holes"}, "method": {"name": "Boltzmann equation at a constant relaxation time, on r²SCAN's bands with spin–orbit coupling and without rVV10", "program": "The DFT code and BoltzTraP2 26.3.1", "known_error": "In our tests on 18 doped crystals with gaps under 1 eV in r²SCAN, it missed 76 measured coefficients by 24 μV/K in the median, and nine in ten by under 100. Our checks add no k-points between the lines that a note describes, so a value can occasionally be off by several times what they show, above all where many bands cross near an edge, as in a supercell."}, "notes": ["Each mass is that of one parabolic band with as many holes and the same conductivity or Seebeck coefficient. Those are of the holes alone, and count the undoped crystal's own among them.", "The values without an axis are for grains of all orientations side by side. In so low a symmetry the axes are the conductivity's principal ones, which are found anew at each doping and temperature.", "While one sign of carrier conducts, the coefficient depends on how the relaxation time changes with energy, and not on its length. The second set of values has scattering in proportion to the density of states, which in doped crystals missed measurements by more, nearly always falling short, and sometimes had the wrong sign.", "Doping only moves the Fermi level in the static crystal's bands, which is crude at 10²¹ per cm³. Phonon drag and polarons are left out, and whether the crystal can be so doped or so heated isn't calculated."], "caution": "Some of these results are doubtful; see the notes after them.", "values": {"net_doping_per_cm3": [1e+18, 1e+19, 1e+20, 1e+21], "seebeck_coefficient_microvolt_per_K": {"300 K": [496, 300, 123, 41], "600 K": [593, 396, 208, 87], "900 K": [382, 469, 282, 134]}, "seebeck_coefficient_with_scattering_by_density_of_states_microvolt_per_K": {"300 K": [442, 247, 78, -47], "600 K": [528, 331, 140, -21], "900 K": [53, 380, 196, 22]}, "seebeck_coefficient_by_axis_microvolt_per_K": {"best conducting": {"300 K": [500, 305, 129, 52], "600 K": [604, 407, 220, 97], "900 K": [456, 483, 294, 142]}, "second": {"300 K": [500, 304, 124, -13], "600 K": [578, 381, 187, 44], "900 K": [405, 441, 251, 98]}, "third": {"300 K": [468, 271, 88, null], "600 K": [570, 374, 193, null], "900 K": [null, 459, 286, null]}}, "conductivity_over_relaxation_time_1e18_per_ohm_m_s": {"300 K": [0.028, 0.28, 2.5, 10], "600 K": [0.02, 0.2, 1.8, 9.4], "900 K": [0.018, 0.13, 1.2, 8.1]}, "conductivity_over_relaxation_time_by_axis_1e18_per_ohm_m_s": {"best conducting": {"300 K": [0.047, 0.46, 4.3, 22], "600 K": [0.036, 0.35, 3.3, 20], "900 K": [0.033, 0.25, 2.4, 17]}, "second": {"300 K": [0.026, 0.26, 2.4, 5.7], "600 K": [0.018, 0.18, 1.6, 5.9], "900 K": [0.014, 0.11, 0.98, 5.2]}, "third": {"300 K": [0.011, 0.11, 0.77, null], "600 K": [0.0062, 0.061, 0.51, null], "900 K": [0.0079, 0.039, 0.36, null]}}, "undoped_seebeck_coefficient_microvolt_per_K": {"600 K": -302, "900 K": -248}, "undoped_seebeck_coefficient_with_scattering_by_density_of_states_microvolt_per_K": {"600 K": -598, "900 K": -431}, "undoped_seebeck_coefficient_by_axis_microvolt_per_K": {"best conducting": {"600 K": -165, "900 K": -153}, "second": {"600 K": -516, "900 K": -444}, "third": {"600 K": -326, "900 K": -220}}, "undoped_conductivity_over_relaxation_time_1e18_per_ohm_m_s": {"600 K": 0.00047, "900 K": 0.016}, "undoped_conductivity_over_relaxation_time_by_axis_1e18_per_ohm_m_s": {"best conducting": {"600 K": 0.00069, "900 K": 0.025}, "second": {"600 K": 0.00041, "900 K": 0.014}, "third": {"600 K": 0.00032, "900 K": 0.01}}, "undoped_carriers_of_each_sign_per_cm3": {"600 K": 7600000000000000.0, "900 K": 3.5e+17}, "fermi_level_below_the_valence_band_top_eV": {"300 K": [-0.09, -0.02, 0.06, 0.22], "600 K": [-0.24, -0.12, 0.01, 0.19], "900 K": [-0.42, -0.25, -0.06, 0.15]}, "conductivity_mass_in_electron_masses": {"300 K": [1.0, 1.0, 1.1, 2.7], "600 K": [1.4, 1.4, 1.6, 3.0], "900 K": [2.1, 2.1, 2.3, 3.5]}, "seebeck_mass_in_electron_masses": {"300 K": [1.0, 1.0, 1.0, 1.4], "600 K": [1.1, 1.1, 1.1, 1.5], "900 K": [1.3, 1.3, 1.4, 1.7]}, "highest_power_factor_over_relaxation_time_1e10_W_per_m_K2_s": {"300 K": 3.9, "600 K": 8.2, "900 K": 14}, "doping_at_that_power_factor_per_cm3": {"300 K": 6e+19, "600 K": 2e+20, "900 K": 1e+21}, "seebeck_coefficient_at_that_power_factor_microvolt_per_K": {"300 K": 155, "600 K": 162, "900 K": 134}, "gap_of_these_bands_eV": 0.92}, "structure": {"cell": {"a": 11.969, "b": 6.859, "c": 12.598, "beta": 108.95}, "sites": [["Ba", "1a", 0, 0, 0], ["Ba", "2m", 0.0949, 0, 0.365], ["Ba", "2m", 0.4555, 0, 0.3095], ["Ba", "2n", 0.2205, 0.5, 0.6564], ["Ba", "2n", 0.3171, 0.5, 0.0363], ["Ta", "1d", 0.5, 0, 0], ["Ta", "1h", 0.5, 0.5, 0.5], ["Ta", "2m", 0.2292, 0, 0.8276], ["Ta", "2n", 0.2329, 0.5, 0.3235], ["S", "2m", 0.1757, 0, 0.6315], ["S", "2m", 0.3208, 0, 0.0461], ["S", "2n", 0.0764, 0.5, 0.3952], ["S", "2n", 0.4441, 0.5, 0.2991], ["S", "4o", 0.1148, 0.257, 0.8465], ["S", "4o", 0.1871, 0.2479, 0.1977], ["S", "4o", 0.3469, 0.254, 0.4845], ["S", "4o", 0.4086, 0.2421, 0.8541]], "relaxed_in": "r²SCAN+rVV10", "starting_structure": "a measured one from the Crystallography Open Database"}, "ground_state": {"method": "r²SCAN+rVV10", "program": "dft", "energy_above_hull_meV_per_atom": 0, "magnetic_order": "none"}, "notes_on_the_results": {"notes": ["The undoped crystal's own electrons and holes change the coefficient by 10 μV/K or more up to 10¹⁸ per cm³ at 900 K, and the second set's often at heavier doping and lower temperature too. Those values hang on the gap, and on giving electrons and holes the same relaxation time. r²SCAN usually makes a gap too narrow. HSE06 gives these bands a gap of 1.35 eV.", "The bands have a gap of 0.92 eV, against a gap of 0.93 eV without spin–orbit coupling.", "Within 0.3 eV of their top, the valence bands have maxima at the zone-boundary point k = (0.5, 0, −0.5) (one valley), at the zone-boundary point k = (0.5, 0, 0) (one valley, 0.14 eV lower), at a point near k = (0.25, 0, 0.03) (2 valleys, 0.24 eV lower) and at the zone-boundary point k = (0.5, 0, −0.5) (one valley, 0.30 eV lower). Here k is in the reciprocal axes of the conventional cell. Valleys with a barrier of under 15 meV between them count as one. Where two bands cross, the interpolation can make the crossing look like a valley.", "The sums count the calculated bands' states within 1.2 eV of the band edges, with BoltzTraP2's limit on the Fermi function's argument (fd._FD_XMAX) set to 60. For the second set, our script finds the mean squared velocity at each energy in bins of 0.005 meV, on up to eight randomly shifted k-meshes.", "BoltzTraP2 interpolated the bands from 183 k-points that symmetry leaves distinct, and misses further points near the edges by about 2 meV. The crystal's lattice planes lie up to 11.9 Å apart, so each k-point near a band edge was put on a line of 12 across the zone, at right angles to those planes. As a check, the sums were repeated with lines of half as many, and with a Fourier series that is smoother from one line to the next, each time with other random shifts. That changes the given tables of Seebeck coefficients and conductivities by 5% or less, with a coefficient's size taken as at least 86 μV/K and at most 500. Any that it changes by over 5%, or doesn't give, is null, as is an axis's coefficient wherever its conductivity is. So is any mass or power factor that rests on one, or itself changes by over 10%, or whose best doping isn't settled.", "The undoped values hang on the gap, and the coefficient above all on the assumption that electrons and holes have the same relaxation time. At 600 K they hold only for a perfect crystal, since a real one's defects can outnumber so few carriers. At 300 K so few carriers cross the gap that they aren't given.", "The highest power factor is sought among the dopings of 10¹⁷ to 10²¹ per cm³ that give the coefficient the carriers' own sign, and leave the Fermi level within 0.5 eV of the gap. At 900 K it is still rising at one of those limits.", "The remaining notes are on the crystal's structure and ground state.", "At its size, the gap in r²SCAN+rVV10 is typically 20 to 40% too narrow, by our tests, and can be under half the real one."]}, "run_times": {"this_property": ["r²SCAN single point (39 atoms, 12 k-points): 41 s on 4 vCPUs (AMD EPYC).", "r²SCAN single point (39 atoms, 48 k-points): 22 s on 16 vCPUs (AMD EPYC).", "r²SCAN single point with band energies, 3 runs (39 atoms, 32 k-points): from 24 s (bands at 10 k-points) to 54 s (bands at 73 k-points) on 16 vCPUs (AMD EPYC), summing to 1.8 min.", "r²SCAN+SOC single point with band energies, 3 runs (39 atoms, 24 k-points): from 2.0 min (bands at 18 k-points) to 3.9 min (bands at 61 k-points) on 16 vCPUs (Intel Xeon), summing to 8.1 min.", "r²SCAN+SOC single point with band energies (39 atoms, 24 k-points, bands at 125 k-points): 21 min on 16 vCPUs (Intel Xeon).", "BoltzTraP2, band interpolation and Boltzmann transport, 3 runs (39 atoms, 30 bands): from 18 s (183 irreducible k-points) to 22 s (105 irreducible k-points) on 4 vCPUs (Intel Xeon), summing to 60 s.", "BoltzTraP2, band interpolation and search for valleys (39 atoms, 30 bands, 64 irreducible k-points): 2 s on 4 vCPUs (AMD EPYC).", "Together these used 8.4 vCPU-hours."]}}